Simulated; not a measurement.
{"formula": "NaLiGeF6", "space_group": "P312", "property": "orbital make-up of the electronic states", "method": {"name": "r²SCAN, with Löwdin's projections of the states", "program": "our DFT code", "known_error": "In our tests on 61 crystals, our DFT code and VASP agreed within 0.05 eV on a centre and 1 point on a share nine times in ten, but another choice of orbitals often changes a share by 10 to 60% of itself, and typically moves a centre by 0.1 eV, or by 0.3 for an early metal's d and 0.7 for a metal's p."}, "notes": ["Our DFT code projects the states on free atoms' orbitals, made orthogonal by Löwdin's method, and our own script averages over energy, so counts and shares are approximate.", "A shell's centre is the mean energy of the middle 80% of its filled states, over all its element's atoms, and its marks are the means around their 10% and 90% points. Its count includes its share of the bonds, so a formally empty shell has one too.", "What a shell has below the lowest energy that is counted, as in the 2s bands of N, O and F, is left out, so its count can be short.", "Energies are from the valence-band top, and states are counted down to −12 eV, or −17 for Ge 4s. A shell may have gaps between its marks, so its centre is a mean and needn't be a level. Weight in a distant band can pull a mark far out, and the centre too.", "The shares of the highest filled and the lowest empty state are means over any states that are degenerate with them. Those within 0.3 eV can differ, since a flatter band nearby can outweigh that state.", "The remaining notes are on the crystal's structure and ground state.", "The gap of a halide in r²SCAN is typically 25 to 35% too narrow, by our tests."], "caution": "Some of these results are doubtful; see the notes after them.", "values": {"filled_shells": {"Ge 4s": {"electrons_per_atom": 0.5, "centre_eV": -6.08, "lower_mark_eV": -6.1, "upper_mark_eV": -6.0}, "Ge 4p": {"electrons_per_atom": 0.7, "centre_eV": -3.39, "lower_mark_eV": -3.6, "upper_mark_eV": -2.8}, "F 2p": {"electrons_per_atom": 5.6, "centre_eV": -1.31, "lower_mark_eV": -3.6, "upper_mark_eV": -0.1}}, "shares_within_0.3_eV_of_the_valence_band_top_percent": {"F 2p": 100}, "shares_within_0.3_eV_of_the_conduction_band_bottom_percent": {"Ge 4s": 28, "F 2p": 17, "the rest": 55}, "shares_of_the_highest_filled_state_percent": {"F 2p": 100}, "shares_of_the_lowest_empty_state_percent": {"Ge 4s": 26, "F 2p": 15, "the rest": 60}}, "structure": {"cell": {"a": 5.03, "c": 4.853}, "sites": [["Na", "1a", 0, 0, 0], ["Li", "1d", "1/3", "2/3", 0.5], ["Ge", "1f", "2/3", "1/3", 0.5], ["F", "6l", 0.3788, 0.0302, 0.2898]], "relaxed_in": "r²SCAN", "starting_structure": "a calculated one from the Alexandria database"}, "ground_state": {"method": "r²SCAN", "program": "our DFT code", "energy_above_hull_meV_per_atom": 0, "magnetic_order": "none"}, "notes_on_the_results": {"notes": ["The rest of the states lies in shells that aren't named, such as most elements' outer s, or in no orbital, as between the atoms. At the conduction-band bottom it is so large that the named shells are a poor description. Most metals' empty p shells aren't projected on, so their neighbours' counts and shares take in part of that weight."]}, "run_times": {"this_property": ["Our DFT code, r²SCAN single point with density of states (9 atoms, 180 k-points, 2,028-point k-mesh for the density of states): 18 s on 16 vCPUs (Intel Xeon)."]}}